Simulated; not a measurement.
{"formula": "Ba2YWO6", "space_group": "P4_2/m", "property": "infrared spectrum", "method": {"name": "r²SCAN+U (U = 3 eV on W), from the harmonic vibrations at Γ and the Born charges, with those charges from Berry phases, and with the electronic permittivity in HSE06", "program": "dft", "known_error": "In our tests of r²SCAN on 200 measured infrared and Raman lines of 41 crystals, half of the frequencies were within 1.6% and nine in ten within 7%, soft ones worst, but no intensity was compared with a measurement; none of those tests was on a magnet."}, "notes": ["By symmetry, the optical modes are 5Ag + 7Bg + 6Eg, seen in Raman spectra alone; 6Au + 11Eu, seen in infrared spectra alone; and 5Bu, seen in neither.", "Only a few kinds of bond are examined in naming a mode's motion, so it may also stretch others.", "The magnetic order has less symmetry than the atoms, and the modes are averaged over its domains, so any splitting that it causes is left out.", "The lines are at their harmonic, transverse frequencies. Stability away from Γ wasn't calculated. Intensities are areas, averaged over directions and for a mole of the formula as it's written. A relative one has the largest as 100, and is null where symmetry forbids the line. Brackets give the direction of the field that is absorbed. Only the main shares of the kinetic energy are given.", "The values leave out spin–orbit coupling.", "The remaining notes are on the crystal's structure and ground state.", "The crystal's structure is within 0.1 Å of space group I4/m.", "The gap in r²SCAN+U may be too narrow, but a U on Mo or W can also open a gap in a crystal that is really a metal.", "The magnetic orders were compared without spin–orbit coupling, which is strong on W, and can change which is lowest.", "r²SCAN+U can choose the wrong magnetic order, or give one to a crystal that really has none.", "A U can give moments to a compound with one d electron that really has none, as it does the metal SrVO₃, and VO₂, whose ions really pair.", "With a U, an order of the d orbitals can distort a crystal far more than it really does."], "caution": "Some of these results are doubtful; see the notes after them.", "values": {"infrared_active_lines": 17, "strongest_line_cm-1": 554, "its_intensity_km_per_mol": 2637, "total_intensity_km_per_mol": 11418, "highest_polar_longitudinal_frequency_cm-1": 702, "lines": [{"frequency_cm-1": 43, "symmetry": "Eg", "relative_intensity": null, "raman_active": true, "kinetic_energy": "O 98%", "motion": "turns WO₆ groups"}, {"frequency_cm-1": 73, "symmetry": "Bg", "relative_intensity": null, "raman_active": true, "kinetic_energy": "O 79%, Ba 21%", "motion": "turns WO₆ groups"}, {"frequency_cm-1": 75, "symmetry": "Eg", "relative_intensity": null, "raman_active": true, "kinetic_energy": "Ba 99%"}, {"frequency_cm-1": 77, "symmetry": "Ag", "relative_intensity": null, "raman_active": true, "kinetic_energy": "O 100%", "motion": "turns WO₆ groups"}, {"frequency_cm-1": 79, "symmetry": "Eu (⊥ c)", "relative_intensity": 1, "raman_active": false, "kinetic_energy": "Ba 82%"}, {"frequency_cm-1": 81, "symmetry": "Au (∥ c)", "relative_intensity": 0, "raman_active": false, "kinetic_energy": "Ba 99%"}, {"frequency_cm-1": 99, "symmetry": "Eg", "relative_intensity": null, "raman_active": true, "kinetic_energy": "Ba 97%"}, {"frequency_cm-1": 100, "symmetry": "Eu (⊥ c)", "relative_intensity": 17, "raman_active": false, "kinetic_energy": "Ba 41%, W 32%, O 18%"}, {"frequency_cm-1": 103, "symmetry": "Eu (⊥ c)", "relative_intensity": 12, "raman_active": false, "kinetic_energy": "W 46%, Ba 25%, O 18%", "motion": "shifts WO₆ groups"}, {"frequency_cm-1": 105, "symmetry": "Bg", "relative_intensity": null, "raman_active": true, "kinetic_energy": "Ba 93%"}, {"frequency_cm-1": 111, "symmetry": "Au (∥ c)", "relative_intensity": 11, "raman_active": false, "kinetic_energy": "Ba 56%, W 22%, O 17%"}, {"frequency_cm-1": 127, "symmetry": "Bu", "relative_intensity": null, "raman_active": false, "kinetic_energy": "W 73%, Y 18%", "motion": "shifts WO₆ groups"}, {"frequency_cm-1": 142, "symmetry": "Bg", "relative_intensity": null, "raman_active": true, "kinetic_energy": "Ba 86%"}, {"frequency_cm-1": 189, "symmetry": "Eu (⊥ c)", "relative_intensity": 37, "raman_active": false, "kinetic_energy": "O 48%, Y 45%"}, {"frequency_cm-1": 202, "symmetry": "Bu", "relative_intensity": null, "raman_active": false, "kinetic_energy": "Y 71%, O 18%"}, {"frequency_cm-1": 207, "symmetry": "Eu (⊥ c)", "relative_intensity": 18, "raman_active": false, "kinetic_energy": "O 78%", "motion": "bends WO₆ groups"}, {"frequency_cm-1": 212, "symmetry": "Eg", "relative_intensity": null, "raman_active": true, "kinetic_energy": "O 100%", "motion": "turns WO₆ groups"}, {"frequency_cm-1": 222, "symmetry": "Eu (⊥ c)", "relative_intensity": 0, "raman_active": false, "kinetic_energy": "O 80%, Y 15%", "motion": "bends WO₆ groups"}, {"frequency_cm-1": 232, "symmetry": "Au (∥ c)", "relative_intensity": 31, "raman_active": false, "kinetic_energy": "Y 70%, O 27%"}, {"frequency_cm-1": 238, "symmetry": "Bu", "relative_intensity": null, "raman_active": false, "kinetic_energy": "O 99%", "motion": "bends WO₆ groups"}, {"frequency_cm-1": 245, "symmetry": "Eu (⊥ c)", "relative_intensity": 28, "raman_active": false, "kinetic_energy": "Y 57%, O 39%"}, {"frequency_cm-1": 259, "symmetry": "Au (∥ c)", "relative_intensity": 6, "raman_active": false, "kinetic_energy": "O 75%", "motion": "bends WO₆ groups"}, {"frequency_cm-1": 261, "symmetry": "Eg", "relative_intensity": null, "raman_active": true, "kinetic_energy": "O 100%", "motion": "bends WO₆ groups"}, {"frequency_cm-1": 279, "symmetry": "Eu (⊥ c)", "relative_intensity": 53, "raman_active": false, "kinetic_energy": "O 44%, W 42%", "motion": "bends WO₆ groups"}, {"frequency_cm-1": 295, "symmetry": "Au (∥ c)", "relative_intensity": 30, "raman_active": false, "kinetic_energy": "O 68%, W 30%", "motion": "bends WO₆ groups"}, {"frequency_cm-1": 322, "symmetry": "Eg", "relative_intensity": null, "raman_active": true, "kinetic_energy": "O 99%", "motion": "bends WO₆ groups"}, {"frequency_cm-1": 332, "symmetry": "Eu (⊥ c)", "relative_intensity": 1, "raman_active": false, "kinetic_energy": "O 59%, W 23%", "motion": "bends WO₆ groups"}, {"frequency_cm-1": 340, "symmetry": "Bg", "relative_intensity": null, "raman_active": true, "kinetic_energy": "O 99%", "motion": "bends WO₆ groups"}, {"frequency_cm-1": 373, "symmetry": "Ag", "relative_intensity": null, "raman_active": true, "kinetic_energy": "O 100%", "motion": "bends WO₆ groups"}, {"frequency_cm-1": 417, "symmetry": "Bu", "relative_intensity": null, "raman_active": false, "kinetic_energy": "O 79%", "motion": "bends WO₆ groups"}, {"frequency_cm-1": 516, "symmetry": "Bu", "relative_intensity": null, "raman_active": false, "kinetic_energy": "O 95%", "motion": "stretches W–O antisymmetrically"}, {"frequency_cm-1": 526, "symmetry": "Au (∥ c)", "relative_intensity": 58, "raman_active": false, "kinetic_energy": "O 97%", "motion": "stretches W–O antisymmetrically"}, {"frequency_cm-1": 541, "symmetry": "Eu (⊥ c)", "relative_intensity": 30, "raman_active": false, "kinetic_energy": "O 97%", "motion": "stretches W–O antisymmetrically"}, {"frequency_cm-1": 554, "symmetry": "Eu (⊥ c)", "relative_intensity": 100, "raman_active": false, "kinetic_energy": "O 97%", "motion": "stretches W–O antisymmetrically"}, {"frequency_cm-1": 582, "symmetry": "Ag", "relative_intensity": null, "raman_active": true, "kinetic_energy": "O 100%", "motion": "stretches W–O antisymmetrically"}, {"frequency_cm-1": 589, "symmetry": "Bg", "relative_intensity": null, "raman_active": true, "kinetic_energy": "O 100%", "motion": "stretches W–O antisymmetrically"}, {"frequency_cm-1": 612, "symmetry": "Ag", "relative_intensity": null, "raman_active": true, "kinetic_energy": "O 100%", "motion": "stretches W–O antisymmetrically"}, {"frequency_cm-1": 698, "symmetry": "Bg", "relative_intensity": null, "raman_active": true, "kinetic_energy": "O 100%", "motion": "stretches W–O"}, {"frequency_cm-1": 788, "symmetry": "Bg", "relative_intensity": null, "raman_active": true, "kinetic_energy": "O 100%", "motion": "stretches W–O"}, {"frequency_cm-1": 813, "symmetry": "Ag", "relative_intensity": null, "raman_active": true, "kinetic_energy": "O 100%", "motion": "stretches W–O symmetrically"}]}, "structure": {"cell": {"a": 5.934, "c": 8.49}, "sites": [["Ba", "2e", 0, 0, 0.25], ["Ba", "2f", 0.5, 0.5, 0.25], ["Y", "2c", 0, 0.5, 0], ["W", "2d", 0, 0.5, 0.5], ["O", "4i", 0, 0.5, 0.2625], ["O", "4j", 0.2436, 0.2203, 0], ["O", "4j", 0.2885, 0.7533, 0]], "relaxed_in": "r²SCAN+U (U = 3 eV on W)", "starting_structure": "a calculated one from the Materials Project"}, "ground_state": {"method": "r²SCAN+U", "program": "dft", "energy_above_hull_meV_per_atom": 0, "magnetic_order": "ferromagnetic", "kind_of_order_is_decided_in_this_method": false}, "notes_on_the_results": {"notes": ["Those differ slightly, which adds to the error of any difference between the runs, and can by itself fail a check.", "The field's k-mesh was a little too coarse. So HSE06's response is corrected by half of the change that PBEsol+U shows from that mesh to a converged one, since HSE06's electronic permittivity changed by about that share in our tests. Uncorrected, the mean electronic permittivity is 4.91. In our tests HSE06's electronic permittivity was 5% below the measured one in MnO, and 7 to 25% below PBEsol+U's in four oxides.", "The Born charges, as means over directions and each element's atoms, are 2.74 for Ba, 4.72 for Y, 6.13 for W and −2.72 for O. A line's dipole needn't follow from the mean Born charges, since their principal values run from −4.63 to −1.73 for O.", "The remaining notes are on the crystal's structure and ground state.", "The crystal's relaxation began in space group Pn-3 with 40 atoms in the primitive cell, and didn't keep that symmetry.", "The lowest calculated mixture of competing phases rests on the fitted energy of W, with which that metal's compounds are usually off by 0.1 eV for each of its atoms, and seldom by over 0.3. Alloys and other metal-rich compounds of W are left out in r²SCAN+U, and one of them might lower the mixture.", "The magnetic order is undecided, since the lowest states are too close to rank with confidence.", "The gap depends on the order: in r²SCAN+U and on the same k-points, another state, with opposed spins and no net moment, has a gap that is 0.21 eV wider."]}, "run_times": {"this_property": ["r²SCAN+U finite-difference Γ-point phonons with their ground state (20 atoms, 72 k-points, spin-polarised): 6.6 min on 16 vCPUs (AMD EPYC).", "r²SCAN+U single point with Berry-phase polarisation, 37 runs (20 atoms, 245 k-points, spin-polarised): 28 s to 3.9 min each on 16 vCPUs, summing to 76 min.", "HSE06 single point (20 atoms, 36 k-points, spin-polarised): 47 min on 16 vCPUs (Intel Xeon).", "HSE06 DFPT permittivity and Born charges with their ground state (20 atoms, 36 k-points, spin-polarised): 92 min on 32 vCPUs (Intel Xeon).", "PBEsol+U single point, 2 runs (40 atoms, 3×3×3 k-mesh, spin-polarised): 47 to 67 s each on 4 vCPUs (Intel Xeon 6975P-C).", "PBEsol+U single point, 2 runs (spin-polarised): 25 s (20 atoms, 150 k-points) and 35 s (40 atoms, 90 k-points) on 16 vCPUs (Intel Xeon).", "PBEsol+U search for the lowest filling of the orbitals (40 atoms, 4 k-points, spin-polarised, light settings): 11 min on 4 vCPUs (Intel Xeon 6975P-C).", "PBEsol+U single point with band energies, 2 runs (20 atoms, 150 k-points, spin-polarised): 18 s (bands at 99 k-points) and 27 s (bands at 10 k-points) on 16 vCPUs.", "PBEsol+U DFPT permittivity and Born charges with their ground state (20 atoms, 36 k-points, spin-polarised): 5.1 min on 16 vCPUs (Intel Xeon).", "PBEsol+U DFPT permittivity and Born charges with their ground state (20 atoms, 72 k-points, further k-points of its own for the field's response, spin-polarised): 3.3 min on 16 vCPUs (Intel Xeon).", "Together these used 87 vCPU-hours."]}}